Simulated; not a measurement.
{"film": "amorphous In–Ga–Zn oxide (In:Ga:Zn = 2:3:1)", "defect": "an oxygen vacancy", "method": "Plane-wave PAW DFT in VASP 6.6.1, with the potentials In_d, Ga_d_GW, Zn, O and H, at 450 eV, in a periodic amorphous cell of about 72 metal atoms, made self-consistent at the one k-point (¼, ¼, ¼). Each run begins with a rough one in PBEsol, which in a charged cell gives a BRMIX warning, as it starts from neutral atoms. Every run is a single point at a structure that r²SCAN relaxed in our DFT code, in a cell that a learned potential had quenched. A defect's structure is a minimum from a search about one site. It needn't be the lowest there, nor its charge the stable one. The cell has one defect for about 100 O, and a uniform background cancels any charge. Its O are matched to the perfect film's by the least movement, which also names any vacant site, and a distance from the defect is from the nearest of that site and its H. r²SCAN and LAK are meta-GGAs, and HSE06 is a screened hybrid. A hyperfine coupling, as ESR or ENDOR sees it, is between the cell's one unpaired electron and a nucleus, with the atoms at rest, scalar relativity and no spin–orbit coupling. It has an isotropic (Fermi contact) part and a dipolar one, and its principal values include both. The core's polarisation is included for O, and left out for the metals. The nuclear g-factors are 5.586 for ¹H, −0.758 for ¹⁷O, 1.231 for ¹¹⁵In, 1.344 for ⁶⁹Ga and 0.350 for ⁶⁷Zn, from PySCF's table. An atom's spin is that within its own sphere, so the atoms' spins add up to less than one, and H's small sphere holds only about 37% of a neutral H atom's. The spread is the share of the atoms over which the spin lies, by the participation ratio of their spins' sizes. The pattern's standard deviation is that in field of all the ESR lines together, resolved splittings included, from the couplings of all the cell's In, Ga and H, taken as those isotopes, over all directions, at a g of 2 and in a much greater field. It isn't one line's width, and where one nucleus gives most of it, ESR may see separate lines. In, Ga and Zn count as bonded to O within 2.65, 2.35 and 2.5 Å, and to H within 2.45, 2.2 and 2.25, and H to O within 1.3.", "film's_making": "The film is modelled by 8 cubic, periodic and stoichiometric cells of 174 atoms, with no surface and no hydrogen of their own. A learned potential cooled each from a melt, at 10 K/ps from 1,900 to 700 K, at no pressure. r²SCAN relaxed the cells to zero pressure, though a cube keeps a shear stress of about 1 GPa, and aged them: it put a vacancy (neutral, and +2) or a proton at each O, or a hydride beside each metal atom, relaxed, undid that and relaxed again, and kept any form that was over 0.04 eV lower with no O–O or metal–metal bond. A wider search can still find lower ones. A sputtered or ALD film isn't made so, and its structure may differ.", "known_errors": "Such a form is almost never the stable one, and many sites have none. Of about 2,100, 99% lay over the mean of the two neighbouring charges in HSE06, and a neutral H atom by 1.7 to 3.2 eV. In eight small radicals in r²SCAN, each element's largest principal values were on average within 3% of those of PySCF with all electrons. In another, whose spin lies in a p orbital of O, r²SCAN's isotropic part there was 50% too large, and HSE06's 4%. At a Zn with spin in its d shell, the core's term that is left out can exceed the isotropic coupling. In six defects' cells in r²SCAN, four k-points moved the largest isotropic coupling by at most 3%, though in three the gap closed, so a larger cell, which wasn't tried, might not hold the electron so. LAK's and HSE06's values are at r²SCAN's structure, and would differ at their own. No second code has repeated a film.", "lab_check": "Against the largest principal values at ten nuclei, of interstitial Zn in ZnSe, H in CaF₂, muonium in MgO and the radicals ZnH, GaO and InO, HSE06's median miss was 5%, with eight within 30%, which passes our bars of 15% and three quarters. r²SCAN's was 5%, and LAK's 6%. But the only Ga and In among them, in GaO and InO, were 46 and 68% too small in HSE06, 30 and 44% in r²SCAN, and 10 and 12% in LAK. We found no measured coupling of a vacancy, or in a film.", "series": "Hyperfine couplings: oxygen vacancies in amorphous In–Ga–Zn oxide (In:Ga:Zn = 2:3:1)", "cell": {"name": "cell 2, site 158", "atoms_with_no_defect": "In24 Ga36 Zn12 O102", "side_Å": 12.98, "film's_density_g/cm³": 5.81}, "charge": "+1", "metals_about_the_vacant_site_in_the_perfect_film": "In2Ga", "atoms_within_4_Å_of_the_defect_or_described_below,_by_their_numbers_in_this_cell,_xyz_in_Å": "the vacant site: 0.00 0.00 0.00; In 23: -1.25 -1.44 1.26; In 1: 2.33 0.47 -0.17; O 97: -1.84 0.62 1.46; O 127: 1.54 -0.81 -1.75; O 150: -1.65 1.49 -1.28; O 78: 2.16 -0.30 1.74; Ga 43: -1.86 2.18 0.46; In 4: -2.58 -0.34 -1.54; O 151: -0.58 -3.13 -0.07; O 133: -0.43 3.20 0.88; O 144: -2.87 -1.77 -0.12; Zn 65: -0.38 -2.61 -2.12; O 146: 2.13 -2.83 0.40; O 72: 2.82 2.06 -1.32; O 87: -1.74 -1.51 -3.00; Ga 30: 2.56 -2.47 -1.36; Ga 24: -1.13 2.57 -2.69; O 131: 1.13 2.08 3.18; In 0: -2.56 -3.82 -0.67; In 21: -2.12 -4.51 3.14", "about_this_form": ["In r²SCAN this form's highest filled level lies over the conduction edge or within 0.6 eV of it, so in a larger cell the band may take its electrons."], "electrons": "one more than O²⁻, OH⁻, H⁻ and H₂ need", "energy_over_the_mean_of_the_two_neighbouring_charges'_forms_in_HSE06_in_dft,_which_is_positive_if_this_form_is_never_the_stable_one_eV": 0.1, "spin's_spread": {"r²SCAN": 0.039, "LAK": 0.035, "HSE06": 0.028}, "atom_with_the_most_spin_in_its_sphere": {"r²SCAN": "In 23", "LAK": "In 23", "HSE06": "In 23"}, "nuclei,_which_are_any_H_and_the_atoms_with_the_most_spin_or_contact_density": [{"nucleus": "¹¹⁵In of atom 23", "neighbours": "O at 2.13, 2.16, 2.16 and 2.25 Å; nearest metal In at 3.29 Å", "from_the_defect_Å": 2.28, "in_the_perfect_film": "O at 2.13, 2.14, 2.14, 2.14 and 2.19 Å; nearest metal Ga at 3.08 Å", "moved_from_there_Å": 0.15, "spin_in_s,_p_and_d": {"r²SCAN": "0.181 0.057 -0.002", "LAK": "0.197 0.062 -0.006", "HSE06": "0.219 0.055 0.001"}, "isotropic_coupling_MHz": {"r²SCAN": 5795, "LAK": 6049, "HSE06": 6373}, "principal_values_MHz": {"r²SCAN": [5739, 5745, 5902], "LAK": [5981, 5993, 6172], "HSE06": [6311, 6319, 6487]}}, {"nucleus": "¹⁷O of atom 151", "neighbours_(and_how_many_O_each_metal_has)": "Ga at 1.88 Å (4 O), Zn at 2.12 Å (4 O), In at 2.19 Å (5 O), In at 2.25 Å (4 O)", "from_the_defect_Å": 3.18, "in_the_perfect_film": "Ga at 1.88 Å (4 O), In at 2.19 Å (5 O), In at 2.21 Å (5 O), Zn at 2.21 Å (5 O)", "moved_from_there_Å": 0.08, "spin_in_s,_p_and_d": {"r²SCAN": "0.011 0.051 0.000", "LAK": "0.011 0.057 0.000", "HSE06": "0.012 0.053 0.000"}, "isotropic_coupling_MHz": {"r²SCAN": -99, "LAK": -101, "HSE06": -112}, "principal_values_MHz": {"r²SCAN": [-89, -89, -120], "LAK": [-90, -91, -122], "HSE06": [-100, -101, -134]}}, {"nucleus": "¹⁷O of atom 97", "neighbours_(and_how_many_O_each_metal_has)": "Ga at 1.84 Å (4 O), Ga at 1.85 Å (4 O), In at 2.16 Å (4 O)", "from_the_defect_Å": 2.43, "in_the_perfect_film": "Ga at 1.79 Å (4 O), Ga at 1.83 Å (4 O), In at 2.14 Å (5 O)", "moved_from_there_Å": 0.12, "spin_in_s,_p_and_d": {"r²SCAN": "0.012 0.033 0.000", "LAK": "0.013 0.040 0.000", "HSE06": "0.014 0.034 0.000"}, "isotropic_coupling_MHz": {"r²SCAN": -115, "LAK": -118, "HSE06": -127}, "principal_values_MHz": {"r²SCAN": [-108, -108, -128], "LAK": [-111, -111, -132], "HSE06": [-120, -120, -142]}}, {"nucleus": "¹¹⁵In of atom 0", "neighbours": "O at 2.11, 2.11, 2.14, 2.17 and 2.19 Å; nearest metal Zn at 2.88 Å", "from_the_defect_Å": 4.65, "in_the_perfect_film": "O at 2.11, 2.13, 2.14, 2.14 and 2.21 Å; nearest metal Zn at 2.98 Å", "moved_from_there_Å": 0.08, "spin_in_s,_p_and_d": {"r²SCAN": "0.008 0.000 0.000", "LAK": "0.007 -0.001 0.000", "HSE06": "0.009 0.000 0.000"}, "isotropic_coupling_MHz": {"r²SCAN": 265, "LAK": 209, "HSE06": 256}, "principal_values_MHz": {"r²SCAN": [265, 265, 266], "LAK": [208, 209, 210], "HSE06": [255, 256, 257]}}, {"nucleus": "¹¹⁵In of atom 21", "neighbours": "O at 2.06, 2.17, 2.18, 2.27, 2.30 and 2.45 Å; nearest metal Zn at 2.99 Å", "from_the_defect_Å": 5.89, "in_the_perfect_film": "O at 2.08, 2.16, 2.21, 2.26, 2.34 and 2.37 Å; nearest metal Zn at 3.01 Å", "moved_from_there_Å": 0.09, "spin_in_s,_p_and_d": {"r²SCAN": "0.005 0.001 0.000", "LAK": "0.004 0.000 0.000", "HSE06": "0.006 0.001 0.000"}, "isotropic_coupling_MHz": {"r²SCAN": 170, "LAK": 124, "HSE06": 159}, "principal_values_MHz": {"r²SCAN": [169, 169, 172], "LAK": [123, 124, 126], "HSE06": [158, 158, 161]}}, {"nucleus": "¹¹⁵In of atom 4", "neighbours": "O at 2.04, 2.04, 2.05 and 2.07 Å; nearest metal Zn at 3.21 Å", "from_the_defect_Å": 3.02, "in_the_perfect_film": "O at 2.05, 2.05, 2.07 and 2.07 Å; nearest metal Ga at 3.17 Å", "moved_from_there_Å": 0.14, "spin_in_s,_p_and_d": {"r²SCAN": "0.006 0.000 0.000", "LAK": "0.005 -0.001 0.000", "HSE06": "0.006 0.000 0.000"}, "isotropic_coupling_MHz": {"r²SCAN": 185, "LAK": 143, "HSE06": 165}, "principal_values_MHz": {"r²SCAN": [183, 184, 187], "LAK": [141, 142, 145], "HSE06": [163, 164, 168]}}], "ESR_pattern's_standard_deviation_mT": {"whole": {"r²SCAN": 596.2, "LAK": 621.6, "HSE06": 655.1}, "without_the_nucleus_that_adds_most": {"r²SCAN": 42.6, "LAK": 32.8, "HSE06": 38.4}}, "run_times": ["r²SCAN single point with spin, and hyperfine couplings, in VASP (173 atoms): 3,095 s on 16 vCPUs (AMD EPYC).", "LAK single point with spin, and hyperfine couplings, in VASP (173 atoms): 2,699 s on 16 vCPUs (AMD EPYC).", "HSE06 single point with spin, and hyperfine couplings, in VASP (173 atoms): 2,773 s on 32 vCPUs (Intel Xeon)."]}